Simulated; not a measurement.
{"formula": "BaAu5In2", "space_group": "Pnma", "property": "relaxed structure and formation energy", "method": {"name": "r²SCAN", "program": "dft", "known_error": "On alloys and other crystals with few anions or none in our tests, it missed measured formation enthalpies by 0.05 eV per atom and volumes by 1.5% on average. Its competing phases and elements may have used any of our builds. Put on one zero, their energies agreed within 0.13 meV per atom in nine of ten, but about one magnetic run in fifty ended in another state."}, "notes": ["A learned potential took the relaxation's first steps, and DFT finished it. No distortion of lower symmetry was looked for, except any that an order of spins or orbitals brings, so the crystal may be unstable against one.", "The values with spin–orbit coupling rest on a further run, with no atom moved. All the others leave it out.", "The hull is built from a list of measured and predicted phases of these elements, in the same method. Most of those were relaxed by a learned potential and then loosely by DFT, which in a few left the potential's cell as it was.", "In our tests the cohesive energies of 22 transition metals missed by 0.4 eV per atom on average, and a compound carries its elements' errors in proportion.", "The states at the Fermi level are averaged over about 0.1 eV.", "A label such as Au1 counts that element's sites, in the structure's order.", "The formation energy is relative to bcc Ba, fcc Au and tetragonal In."], "caution": "Some of these results are doubtful; see the notes after them.", "values": {"formation_energy_eV_per_atom": -0.493, "energy_above_hull_meV_per_atom": 0, "cohesive_energy_eV_per_atom": 3.49, "band_gap_eV": 0.0, "states_at_fermi_level_per_eV_per_atom": 0.35, "unenhanced_sommerfeld_coefficient_mJ_per_K2_per_mol_of_atoms": 0.82, "density_g_per_cm3": 12.24, "volume_Å3_per_atom": 22.92, "magnetic_order": "none", "formation_energy_with_spin_orbit_eV_per_atom": -0.491, "band_gap_with_spin_orbit_eV": 0.0, "states_at_fermi_level_with_spin_orbit_per_eV_per_atom": 0.35, "dimensions_of_bonding": 3, "is_polar": false, "nearest_neighbours_Å": {"Au–In": 2.7, "Ba–Au": 3.42}, "neighbours": {"Ba": "14 Au at 3.42 to 3.94 Å and 2 In at 3.70 and 3.71 Å", "Au1": "3 In (1 at 2.72, 1 at 2.80 and 1 at 2.86 Å), 6 Au (2 at 2.86, 2 at 2.94 and 2 at 2.95 Å) and 2 Ba at 3.94 Å", "Au2": "3 In (1 at 2.70 and 2 at 2.97 Å), 5 Au at 2.94 to 3.10 Å and 3 Ba (1 at 3.68, 1 at 3.72 and 1 at 3.73 Å) [1 more Au at 3.59 Å]", "Au3": "3 In (1 at 2.78, 1 at 2.82 and 1 at 2.96 Å), 5 Au at 2.83 to 3.40 Å and 3 Ba (1 at 3.42, 1 at 3.60 and 1 at 3.64 Å)", "In1": "7 Au at 2.70 to 2.97 Å, 1 In at 3.23 Å and 1 Ba at 3.71 Å", "In2": "8 Au at 2.72 to 2.97 Å, 1 In at 3.23 Å and 1 Ba at 3.70 Å"}, "lowest_mixture_of_other_formulas": [{"formula": "BaAu5", "space_group": "P6/mmm", "share_of_atoms": 0.45, "formation_energy_eV_per_atom": -0.486, "structure_is_from": "the Materials Project"}, {"formula": "BaAu3In3", "space_group": "Pmmn", "share_of_atoms": 0.35, "formation_energy_eV_per_atom": -0.584, "structure_is_by_analogy": true}, {"formula": "AuIn", "space_group": "Cmcm", "share_of_atoms": 0.2, "formation_energy_eV_per_atom": -0.28, "structure_is_from": "our own calculations"}], "energy_above_that_mixture_meV_per_atom": -15}, "structure": {"cell": {"a": 9.284, "b": 7.373, "c": 10.715}, "sites": [["Ba", "4c", 0.2448, 0.25, 0.1195], ["Au", "4c", 0.1918, 0.25, 0.7365], ["Au", "8d", 0.0662, 0.5493, 0.3464], ["Au", "8d", 0.1161, 0.5582, 0.8843], ["In", "4c", 0.1273, 0.25, 0.4809], ["In", "4c", 0.4431, 0.25, 0.6063]], "relaxed_in": "r²SCAN", "before_relaxation": {"source": "a guess, made by putting other elements into another crystal's structure, and relaxing or resizing it with learned potentials", "space_group": "Pnma", "cell": {"a": 9.279, "b": 7.364, "c": 10.753}, "sites": [["Ba", "4c", 0.2422, 0.25, 0.1198], ["Au", "4c", 0.1935, 0.25, 0.7372], ["Au", "8d", 0.0647, 0.5457, 0.3456], ["Au", "8d", 0.1179, 0.5576, 0.8871], ["In", "4c", 0.1274, 0.25, 0.4838], ["In", "4c", 0.4442, 0.25, 0.6075]]}}, "notes_on_the_results": {"notes": ["Learned potentials relaxed some other structures of this formula and put them higher, and DFT didn't calculate them, so one may still be lower. The nearest is in space group Immm, and is estimated to lie about 55 meV per atom higher.", "The relaxed crystal is itself among the listed phases, one built by analogy with a form of BaAu₅Ge₂.", "No lower state came from starting with parallel spins."]}, "run_times": {"relaxation_and_ground_state": ["The learned potential PET-MAD, first guess at the structure, which DFT may not use (32 atoms): 13 s on 4 vCPUs (AMD EPYC).", "r²SCAN single point, 5 runs (32 atoms): from 18 s (54 k-points, light settings) to 46 s (54 k-points, spin-polarised, light settings) on 16 vCPUs (Intel Xeon), summing to 2.7 min.", "r²SCAN relaxation, 2 runs (32 atoms): 61 s (60 k-points, 7 steps) and 91 s (120 k-points, 5 steps) on 16 vCPUs (Intel Xeon).", "r²SCAN single point with band energies (32 atoms, 72 k-points, bands at 93 k-points): 91 s on 16 vCPUs (Intel Xeon).", "r²SCAN single point with density of states (32 atoms, 36 k-points, 288-point k-mesh for the density of states): 77 s on 16 vCPUs (Intel Xeon).", "r²SCAN+SOC single point with density of states (32 atoms, 36 k-points, 288-point k-mesh for the density of states): 5.7 min on 16 vCPUs (Intel Xeon).", "Together these used 3.7 vCPU-hours."]}}